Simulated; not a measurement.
{"material": "amorphous SiO₂/largely crystalline HfO₂ with an oxide layer of 75% In and 25% Sr", "family": "dipole layers between amorphous silica and largely crystalline hafnia", "design": {"dopant": "In", "codopant": "Sr", "share": 25}, "added_cations_1e14_per_cm2": {"In": 5.44, "Sr": 1.81}, "method": "Learned potentials made this structure. NEP89 quenched the two films, and PET-MAD relaxed them, and then, with every mass set to 25 u, melted the middle of the stack at 5000 K, held it at 3200 K for 4.5 ps, cooled it to 1400 K in 9 ps and then to 100 K, and relaxed it. r²SCAN at 500 eV (PAW, Γ point, dipole correction) then relaxed it for up to 12 steps, towards 0.12 eV/Å. Atoms tagged 0 stayed where the potentials put them, and those tagged 2 moved as one body. The undoped stacks' and crystalline oxides' values were calculated beforehand in the DFT code, with the same PAW files. A threshold shift is the vacuum step of a blank, which is the same stack with a layer of HfO₂, less this stack's.", "check_against_measurements": "This method missed its check: for six elements, differences between mean shifts were 0.32 V off, where 0.25 was allowed and predicting no change gives 0.44. That supports a large change's direction, and not its size. The other quantities are unchecked. No measured shift was compared for In. Measured with Sr alone, in other stacks: the most negative of five caps of unknown dose (Kirsch et al., Applied Physics Letters, 2008), whose shifts were 0.25 to 0.6 V in size (Sivasubramani et al., VLSI Symposium 2007).", "limits": "There is no silicon channel, gate metal or fixed charge, and the layer was put at the interface by hand. The potentials have no explicit long-range electrostatics. PET-MAD's energies favour large dipoles more than r²SCAN's do, so it probably exaggerates differences between layers. The slab's free faces can set its gap. The melt's height is fixed by an assumed volume for each oxide, which the added thickness mostly repeats.", "note": "This is one small glass. Its step scatters from glass to glass by 0.6 to 1.2 V, depending on the layer, so only the mean of many is a prediction. A state's shares are as the DFT code divides it among the atoms, and another division would give other shares.", "zero_of_the_shifts": "The blank only adds HfO₂ to HfO₂, which should shift nothing, yet its vacuum step lies 0.26 ± 0.05 V from that of the stack with no layer, for an unknown cause. So the zero of these shifts is unsure by about that much, and those from the blank were mostly more negative than the measured ones.", "threshold_shift_of_all_cells_V": {"mean": -0.549, "standard_error": 0.076, "cells": 127, "mean_from_the_stack_with_no_layer": -0.278}, "r2SCAN": {"vacuum_step_hafnia_less_silica_eV": -0.889, "slab_gap_eV": 3.409, "highest_filled_state_shares": {"O": 0.94, "Si": 0.0, "Hf": 0.03, "Sr": 0.01, "In": 0.02}, "lowest_empty_state_shares": {"O": 0.57, "Si": 0.03, "Hf": 0.07, "Sr": 0.03, "In": 0.31}, "threshold_shift_V": -0.771, "largest_force_left_eV_per_angstrom": 1.646, "dopants": {"In": {"effective_coordination_number": 4.22, "oxygen_bond_angstrom": 2.074, "share_of_its_oxygens_on_Si": 0.18, "share_of_its_oxygens_on_Hf": 0.77}, "Sr": {"effective_coordination_number": 5.83, "oxygen_bond_angstrom": 2.508, "share_of_its_oxygens_on_Si": 0.0, "share_of_its_oxygens_on_Hf": 0.92}}, "Si_O_Si_bridges": 43, "oxygens_on_one_Si": 9, "O_O_bonds": 0}, "structure_from_the_learned_potentials": {"cell_angstrom": [10.5, 10.5, 29.0], "elements": "O O O O O O Si O O O O Si O Si O O O O O O Si Si O O O Si O O Si Si O O Si O O O Si Si O O O Si O Si O Si O O O O O Si Si Si O O Si Si O Si O Si O Si O O O Si O O O Si O Hf Hf O O Hf O Hf Hf O O Hf O O Hf O O O O O Hf Hf Hf O O O O O O Hf O Hf O O O Hf O Hf O Hf Hf Hf O O Hf O O O O O O Hf O O O O O O O O Hf O O O Hf Hf O O Hf Hf O O O O O Sr O O In Sr In O O In O In O O In O In", "tags": "0111001010010010101010111001010000101100101101000110011100100100110111011222112211222222211111112221222212221112211111212111122211211221212221111111111111111111111", "positions_angstrom": [[5.513, 0.102, 5.564], [9.742, 0.442, 9.779], [8.501, 3.151, 14.598], [6.26, 7.355, 10.487], [1.048, 9.253, 6.328], [4.401, 6.578, 8.452], [4.348, 3.596, 9.708], [0.268, 1.223, 5.523], [4.196, 0.449, 11.922], [9.171, 1.807, 7.509], [7.974, 6.078, 5.395], [7.109, 9.005, 14.586], [6.774, 4.021, 6.373], [9.333, 6.546, 8.136], [6.633, 1.585, 12.331], [2.059, 8.61, 8.641], [9.77, 1.342, 12.25], [5.366, 3.629, 8.455], [9.354, 6.41, 9.774], [2.837, 3.448, 9.014], [5.101, 7.724, 9.409], [8.251, 4.642, 6.173], [5.417, 6.316, 12.7], [8.098, 6.705, 12.164], [1.804, 0.545, 13.129], [6.03, 10.327, 8.578], [4.247, 4.987, 6.41], [6.266, 0.15, 10.138], [10.263, 1.562, 8.662], [2.401, 8.673, 10.184], [8.074, 7.434, 7.582], [4.642, 2.486, 6.156], [9.298, 1.867, 5.889], [9.106, 3.44, 5.451], [9.815, 9.126, 11.913], [2.879, 0.58, 6.063], [5.552, 1.122, 11.277], [1.521, 6.057, 11.627], [4.71, 0.629, 8.037], [7.489, 8.835, 5.468], [8.67, 1.883, 19.788], [4.408, 0.924, 6.447], [8.74, 4.255, 11.352], [2.601, 0.741, 11.79], [7.22, 0.104, 7.524], [4.239, 5.204, 12.512], [5.75, 8.758, 8.341], [9.016, 5.047, 7.563], [2.831, 7.26, 6.507], [2.164, 2.192, 11.165], [1.924, 10.102, 10.788], [1.318, 0.357, 6.443], [1.547, 7.996, 7.234], [1.64, 3.287, 10.099], [4.316, 4.727, 10.915], [1.364, 4.736, 10.739], [7.268, 7.373, 6.148], [4.265, 6.544, 6.83], [6.693, 8.578, 13.041], [5.257, 3.793, 6.842], [1.049, 0.831, 7.98], [6.556, 7.267, 12.09], [5.643, 7.14, 6.188], [7.098, 10.354, 5.913], [4.891, 2.325, 10.472], [3.988, 8.448, 10.347], [0.276, 7.023, 7.516], [9.904, 0.082, 11.346], [4.332, 4.219, 13.757], [0.242, 2.892, 9.407], [8.124, 0.929, 5.251], [9.121, 5.78, 11.269], [0.095, 0.991, 15.828], [0.364, 1.847, 23.318], [0.365, 7.102, 23.317], [5.618, 3.0, 23.74], [9.99, 8.242, 17.137], [3.937, 4.353, 15.823], [9.119, 8.251, 23.741], [9.116, 9.687, 22.213], [8.053, 7.348, 20.034], [3.726, 4.592, 17.868], [2.11, 8.249, 23.743], [7.364, 7.103, 23.322], [7.364, 0.597, 21.732], [3.864, 0.597, 21.73], [2.115, 4.436, 22.22], [5.615, 8.251, 23.749], [9.115, 5.809, 23.69], [5.542, 4.581, 20.088], [2.333, 8.677, 17.605], [1.929, 6.715, 19.389], [5.565, 7.043, 16.922], [9.915, 7.857, 13.666], [7.314, 0.447, 19.444], [3.382, 10.35, 15.363], [7.368, 3.324, 21.925], [3.865, 5.849, 21.735], [0.368, 5.84, 21.737], [8.758, 9.263, 14.694], [0.366, 3.314, 21.928], [3.864, 7.1, 23.321], [5.612, 0.559, 23.687], [2.114, 9.684, 22.212], [6.906, 7.754, 15.603], [0.365, 8.564, 21.918], [2.118, 5.807, 23.691], [5.616, 4.44, 22.216], [1.122, 8.232, 14.358], [3.96, 9.282, 18.909], [4.707, 7.285, 18.853], [5.614, 9.688, 22.217], [9.119, 4.438, 22.219], [5.001, 0.457, 16.322], [9.873, 7.064, 19.501], [9.03, 4.75, 20.135], [9.022, 6.448, 16.886], [3.963, 0.584, 18.093], [2.113, 2.996, 23.748], [5.136, 2.526, 16.037], [3.865, 3.322, 21.931], [6.355, 10.348, 14.985], [2.257, 4.349, 20.203], [3.746, 5.68, 19.533], [5.853, 5.177, 16.156], [9.114, 0.557, 23.685], [3.866, 8.571, 21.932], [0.364, 0.59, 21.733], [0.161, 5.55, 17.467], [8.666, 9.298, 20.08], [7.364, 5.85, 21.737], [6.197, 2.033, 18.987], [9.49, 10.137, 16.695], [9.115, 2.999, 23.745], [5.613, 5.809, 23.69], [3.808, 6.608, 15.842], [7.365, 1.853, 23.314], [0.482, 5.131, 19.419], [7.364, 8.571, 21.93], [2.114, 0.554, 23.684], [3.864, 1.849, 23.316], [0.843, 8.468, 18.894], [2.195, 9.534, 20.058], [5.687, 9.726, 20.042], [10.479, 6.192, 12.245], [0.602, 3.162, 18.683], [2.295, 3.183, 15.596], [10.414, 3.408, 16.322], [8.207, 4.322, 17.354], [2.749, 5.926, 12.645], [2.699, 8.324, 15.623], [3.904, 2.491, 19.45], [0.15, 1.506, 19.722], [1.631, 7.443, 10.85], [0.101, 10.391, 18.423], [8.293, 2.707, 12.636], [7.771, 0.144, 17.494], [6.985, 3.5, 15.844], [9.34, 6.434, 14.966], [5.018, 9.02, 17.063], [1.936, 1.279, 14.966], [7.378, 6.98, 18.225], [7.441, 3.673, 19.28]]}, "structure_after_r2SCAN": {"cell_angstrom": [10.5, 10.5, 29.0], "elements": "O O O O O O Si O O O O Si O Si O O O O O O Si Si O O O Si O O Si Si O O Si O O O Si Si O O O Si O Si O Si O O O O O Si Si Si O O Si Si O Si O Si O Si O O O Si O O O Si O Hf Hf O O Hf O Hf Hf O O Hf O O Hf O O O O O Hf Hf Hf O O O O O O Hf O Hf O O O Hf O Hf O Hf Hf Hf O O Hf O O O O O O Hf O O O O O O O O Hf O O O Hf Hf O O Hf Hf O O O O O Sr O O In Sr In O O In O In O O In O In", "tags": "0111001010010010101010111001010000101100101101000110011100100100110111011222112211222222211111112221222212221112211111212111122211211221212221111111111111111111111", "positions_angstrom": [[5.513, 0.102, 5.564], [9.829, 0.645, 9.978], [7.884, 3.476, 14.405], [6.256, 7.2, 10.388], [1.048, 9.253, 6.328], [4.401, 6.578, 8.452], [4.328, 3.562, 9.68], [0.268, 1.223, 5.523], [4.001, 0.616, 12.082], [9.171, 1.807, 7.509], [7.974, 6.078, 5.395], [6.547, 9.033, 14.401], [6.774, 4.021, 6.373], [9.333, 6.546, 8.136], [6.495, 1.568, 12.313], [2.059, 8.61, 8.641], [9.528, 1.661, 12.433], [5.366, 3.629, 8.455], [9.353, 6.524, 9.753], [2.837, 3.448, 9.014], [5.109, 7.702, 9.38], [8.251, 4.642, 6.173], [5.409, 6.176, 12.647], [8.033, 6.83, 12.105], [1.168, 0.43, 12.524], [6.03, 10.327, 8.578], [4.247, 4.987, 6.41], [6.125, 0.091, 10.175], [10.263, 1.562, 8.662], [2.467, 8.76, 10.15], [8.074, 7.434, 7.582], [4.642, 2.486, 6.156], [9.298, 1.867, 5.889], [9.106, 3.44, 5.451], [9.504, 9.406, 11.998], [2.879, 0.58, 6.063], [5.394, 1.081, 11.3], [1.428, 6.232, 11.543], [4.71, 0.629, 8.037], [7.489, 8.835, 5.468], [7.915, 1.882, 19.483], [4.408, 0.924, 6.447], [8.566, 4.387, 11.193], [2.471, 0.89, 11.574], [7.22, 0.104, 7.524], [4.14, 5.176, 12.43], [5.75, 8.758, 8.341], [9.016, 5.047, 7.563], [2.831, 7.26, 6.507], [2.072, 2.442, 11.21], [2.252, 10.342, 10.359], [1.318, 0.357, 6.443], [1.547, 7.996, 7.234], [1.582, 3.455, 10.025], [4.309, 4.688, 10.863], [1.327, 4.98, 10.519], [7.268, 7.373, 6.148], [4.265, 6.544, 6.83], [6.331, 8.593, 12.822], [5.257, 3.793, 6.842], [1.049, 0.831, 7.98], [6.434, 7.213, 11.995], [5.643, 7.14, 6.188], [7.098, 10.354, 5.913], [4.778, 2.232, 10.392], [4.011, 8.353, 10.38], [0.276, 7.023, 7.516], [9.939, 0.378, 11.594], [4.131, 4.158, 13.648], [0.244, 2.982, 9.28], [8.124, 0.929, 5.251], [9.051, 5.881, 11.214], [-0.607, 1.054, 15.524], [-0.387, 1.833, 23.018], [-0.386, 7.088, 23.017], [4.866, 2.986, 23.44], [9.231, 8.314, 16.951], [3.199, 4.409, 15.592], [8.367, 8.238, 23.441], [8.364, 9.673, 21.913], [7.283, 7.369, 19.764], [2.892, 4.537, 17.584], [1.358, 8.236, 23.443], [6.613, 7.089, 23.022], [6.613, 0.584, 21.432], [3.113, 0.584, 21.43], [1.364, 4.422, 21.92], [4.864, 8.237, 23.449], [8.364, 5.795, 23.39], [4.778, 4.584, 19.778], [1.542, 8.683, 17.374], [1.184, 6.735, 19.159], [4.885, 7.064, 16.657], [9.435, 7.99, 13.553], [6.547, 0.456, 19.159], [2.612, 10.574, 14.996], [6.617, 3.31, 21.625], [3.114, 5.835, 21.435], [-0.383, 5.827, 21.437], [8.167, 9.333, 14.574], [-0.385, 3.301, 21.628], [3.113, 7.086, 23.021], [4.861, 0.546, 23.387], [1.362, 9.671, 21.912], [6.289, 7.763, 15.386], [-0.387, 8.551, 21.618], [1.366, 5.794, 23.391], [4.865, 4.426, 21.916], [0.609, 8.412, 14.256], [3.178, 9.264, 18.616], [3.945, 7.287, 18.534], [4.863, 9.674, 21.917], [8.367, 4.424, 21.919], [4.258, 0.528, 15.974], [9.092, 7.038, 19.217], [8.296, 4.713, 19.847], [8.338, 6.479, 16.66], [3.349, 0.541, 17.8], [1.362, 2.983, 23.448], [4.46, 2.54, 15.842], [3.114, 3.309, 21.631], [5.662, 10.312, 14.73], [1.515, 4.335, 19.909], [2.985, 5.672, 19.235], [5.112, 5.186, 16.064], [8.362, 0.543, 23.385], [3.114, 8.557, 21.632], [-0.387, 0.577, 21.433], [-0.506, 5.604, 17.211], [7.954, 9.301, 19.781], [6.612, 5.836, 21.437], [5.456, 2.05, 18.732], [8.81, 10.222, 16.495], [8.364, 2.985, 23.445], [4.862, 5.795, 23.39], [3.103, 6.542, 15.544], [6.614, 1.84, 23.014], [-0.261, 5.138, 19.145], [6.613, 8.558, 21.63], [1.362, 0.541, 23.384], [3.112, 1.836, 23.016], [0.065, 8.479, 18.659], [1.477, 9.553, 19.78], [4.956, 9.673, 19.729], [10.393, 6.259, 12.183], [-0.14, 3.191, 18.382], [1.609, 3.221, 15.049], [9.792, 3.503, 16.02], [7.51, 4.395, 17.066], [2.693, 5.981, 12.496], [2.214, 8.438, 15.457], [3.155, 2.47, 19.142], [-0.605, 1.573, 19.473], [1.541, 7.738, 10.988], [-0.579, 10.456, 18.187], [7.946, 2.936, 12.49], [7.021, 0.141, 17.215], [6.252, 3.587, 15.528], [8.796, 6.52, 14.778], [4.043, 8.95, 16.564], [1.068, 1.315, 14.386], [6.626, 7.022, 17.963], [6.703, 3.692, 18.951]]}, "run_times": ["melt and quench of 2 cells with the learned potential PET-MAD, 64 runs (163 atoms): 2,027 to 4,912 s each on 4 vCPUs (AMD EPYC, Intel Xeon).", "r²SCAN relaxation, 127 runs (163 atoms): 136 to 1,043 s each on 16 vCPUs (AMD EPYC, Intel Xeon).", "HSE06 single point, 4 runs (163 atoms): 420 to 833 s each on 16 vCPUs (AMD EPYC, Intel Xeon)."]}